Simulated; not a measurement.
{"formula": "CsMnUTe3", "space_group": "Cmcm", "property": "magnetic ground state among collinear orders", "method": {"name": "r²SCAN+rVV10", "program": "dft", "known_error": "On compounds of Ce, Yb and the actinides in our tests, it told rightly whether a magnet has a net moment or is an antiferromagnet in 29 of 41, and gave moments to 30 of 43 that have no magnetic order."}, "notes": ["The moments are spins alone, and a site's is that within a sphere whose radius is about 0.4 of its atom's shortest bond.", "A label such as Te1 counts that element's sites, in the structure's order.", "The values with spin–orbit coupling rest on a further run, with no atom moved and the spins started along c. All the others leave it out. A small change in an actinide's spin doesn't show that the coupling matters little.", "A partly filled 5f shell has several states in r²SCAN, and a calculation can end in one that is up to 0.1 eV per atom above the lowest, with another gap and another ranking of the magnetic orders. In our tests, r²SCAN's volumes for metals with moments on uranium ran from 4% too small to 7% too large.", "The moments on uranium are the spins alone, without the orbital moment, which opposes the spin and is usually as large or larger. The real moments on uranium, and their order, may be quite different, and in many such metals they vanish.", "The fillings of the 5f orbitals in these states weren't compared, so some of the difference between them may not be a coupling of the spins.", "r²SCAN+rVV10 can give a metal moments that are too large, or that the real one lacks, and can choose the wrong order."], "caution": "Some of these results are doubtful; see the notes after them.", "values": {"magnetic_order": "ferrimagnetic", "kind_of_order_is_decided_in_this_method": false, "net_moment_μB_per_formula_unit": 2.0, "magnetisation_T": 0.11, "site_moments_μB": {"Mn": 4.25, "U": -2.59, "Te1": 0.04, "Te2": 0.05}, "spin_polarisation_at_fermi_level_percent": -100, "whole_band_gap_of_the_insulating_spin_eV": 1.94, "with_spin_orbit": {"sizes_of_spin_moments_μB": {"Mn": 4.23, "U": 2.45}, "net_spin_moment_μB_per_formula_unit": 2.1}, "without_it_on_the_same_k_points": {"sizes_of_spin_moments_μB": {"Mn": 4.25, "U": 2.59}, "net_spin_moment_μB_per_formula_unit": 2.0}, "list_of_orders": [{"order": "spins opposed in all of the Mn–U pairs at 3.84 Å, none of the U–U pairs at 6.04 Å and none of the Mn–U pairs at 8.20 Å", "energy_meV_per_magnetic_atom": -45}, {"order": "the ground state's order (spins opposed in all of the Mn–U pairs at 3.84 Å, none of the U–U pairs at 6.04 Å and all of the Mn–U pairs at 8.20 Å)", "energy_meV_per_magnetic_atom": -44}, {"order": "spins opposed in half of the Mn–U pairs at 3.84 Å, none of the U–U pairs at 6.04 Å and all of the Mn–U pairs at 8.20 Å", "energy_meV_per_magnetic_atom": -43}, {"order": "spins opposed in half of the Mn–U pairs at 3.84 Å, all of the U–U pairs at 6.04 Å and half of the Mn–U pairs at 8.20 Å", "energy_meV_per_magnetic_atom": -37}, {"order": "parallel spins", "energy_meV_per_magnetic_atom": 0}]}, "structure": {"cell": {"a": 4.465, "b": 16.75, "c": 11.872}, "sites": [["Cs", "4c", 0, 0.2581, 0.25], ["Mn", "4c", 0, 0.54, 0.25], ["U", "4a", 0, 0, 0], ["Te", "4c", 0, 0.9415, 0.25], ["Te", "8f", 0, 0.3735, 0.5577]], "relaxed_in": "r²SCAN+rVV10", "starting_structure": "a calculated one from the Open Quantum Materials Database"}, "ground_state": {"method": "r²SCAN+rVV10", "program": "dft", "energy_above_hull_meV_per_atom": 0}, "notes_on_the_results": {"notes": ["By their coarse meshes of k-points, the list's energies can be several meV off.", "The polarisation is averaged over about 0.1 eV, and is negative since it favours the minority spin.", "The magnetic order is undecided, since the lowest states are too close to rank with confidence. One of them has opposed spins and no net moment, and the values are for another. Spins are opposed in all of the Mn–U pairs at 3.77 Å and in none of the Mn–Mn pairs at 4.46 Å. The pairs that Te bridges at over 140° are U–Te–U at 5.94 Å (143°), all parallel.", "No state is clearly lower than this one, of those found from ten collinear starts. The list's distances and energies, per Mn or U atom, are from rougher runs with fewer k-points, on the structure relaxed from parallel spins. With the two compared states relaxed and with the full k-points, this state lies 55 meV per Mn or U atom below parallel spins. The list leaves out further states, from −43 up.", "It is a half-metal, with its gap in the majority spin. DFT can miss strong correlation in the 5f bands of uranium, so the real states at the Fermi level may be quite different."]}}